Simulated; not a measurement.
{"formula": "C6H13Cl2Fe2NO11", "space_group": "Cc", "property": "relaxed structure and formation energy", "method": {"name": "r²SCAN+U+rVV10 (U = 2.5 eV on Fe)", "program": "dft", "known_error": "On molecular and organic crystals with hydrogen in our tests, none with a Hubbard U, it put 14 formation energies 0.1 eV per atom below their measured enthalpies, and made volumes 5% too small, on average. Its competing phases and elements may have used any of our builds. Put on one zero, their energies agreed within 0.13 meV per atom in nine of ten, but about one magnetic run in fifty ended in another state."}, "notes": ["The hull is built from a list of measured and predicted phases of these elements, in the same method. Most of those were relaxed by a learned potential and then loosely by DFT, which in a few left the potential's cell as it was.", "The energies of the metals with a U, and of O₂, F₂ and Cl₂, each have a shift that is fitted to measured formation enthalpies.", "The formation energy leaves out zero-point energy, which matters with so much hydrogen, and in our tests those of compounds rich in N–H bonds lay 0.06 to 0.19 eV per atom below their measured enthalpies.", "An organic compound can lie far above the hull and still keep, since its bonds change only over high barriers.", "The groups are judged by their atoms' distances, and leave out bonds to metals.", "A label such as H1 counts that element's sites, in the structure's order.", "Our list of phases has no other structure of this formula, so none was compared.", "In our tests on oxides, the gap in r²SCAN with a U missed measured ones by 0.5 eV on average, and was about as often too wide as too narrow.", "r²SCAN+U+rVV10 can choose the wrong magnetic order, or give one to a crystal that really has none."], "structure": {"cell": {"a": 9.024, "b": 14.482, "c": 12.971, "beta": 113}, "sites": [["N", "4a", 0.0027, 0.1112, 0.0004], ["H", "4a", 0.0353, 0.2426, 0.9464], ["H", "4a", -0.0108, 0.0725, 0.9306], ["H", "4a", 0.072, 0.0583, 0.3749], ["H", "4a", 0.1231, 0.1113, 0.0513], ["H", "4a", 0.161, 0.4273, 0.5591], ["H", "4a", 0.1924, 0.323, 0.4045], ["H", "4a", 0.2424, 0.2194, 0.3548], ["H", "4a", 0.2796, 0.3262, 0.3034], ["H", "4a", 0.3285, 0.5516, 0.5856], ["H", "4a", 0.389, 0.4217, 0.8404], ["H", "4a", 0.4469, 0.2588, 0.5464], ["H", "4a", 0.4403, 0.4223, 0.5416], ["H", "4a", 0.3909, 0.4873, 0.6931], ["Fe", "4a", 0.0325, 0.2988, 0.6205], ["Fe", "4a", 0.4083, 0.0395, 0.8999], ["C", "4a", 0.0589, 0.4296, 0.7912], ["C", "4a", 0.1655, 0.1677, 0.7912], ["C", "4a", 0.2804, 0.2906, 0.3778], ["C", "4a", 0.2905, 0.1833, 0.7399], ["C", "4a", 0.3783, 0.0847, 0.2238], ["C", "4a", 0.4462, 0.2916, 0.4706], ["O", "4a", 0.0374, 0.2124, 0.7512], ["O", "4a", 0.0615, 0.3902, 0.5222], ["O", "4a", 0.098, 0.4788, 0.8774], ["O", "4a", 0.1526, 0.3908, 0.755], ["O", "4a", 0.202, 0.1101, 0.8698], ["O", "4a", 0.255, 0.2424, 0.6627], ["O", "4a", 0.2837, 0.0419, 0.2553], ["O", "4a", 0.3356, 0.4881, 0.6107], ["O", "4a", 0.3401, 0.1392, 0.1416], ["O", "4a", 0.4153, 0.1359, 0.7794], ["O", "4a", 0.4649, 0.4668, 0.8345], ["Cl", "4a", 0.344, 0.065, 0.5079], ["Cl", "4a", 0.3815, 0.307, 0.9923]], "relaxed_in": "r²SCAN+U+rVV10 (U = 2.5 eV on Fe)", "before_relaxation": {"source": "a measured one from the Crystallography Open Database", "space_group": "Cc", "cell": {"a": 9.209, "b": 14.712, "c": 12.518, "beta": 109.01}, "sites": [["N", "4a", 0, 0.1148, 0], ["H", "4a", 0.0116, 0.2469, 0.9498], ["H", "4a", 0.0127, 0.0895, 0.9372], ["H", "4a", 0.0684, 0.063, 0.3808], ["H", "4a", 0.0922, 0.1169, 0.0563], ["H", "4a", 0.1609, 0.3998, 0.5302], ["H", "4a", 0.2065, 0.3259, 0.4011], ["H", "4a", 0.2433, 0.2273, 0.3624], ["H", "4a", 0.2921, 0.3164, 0.309], ["H", "4a", 0.3434, 0.496, 0.5388], ["H", "4a", 0.4024, 0.415, 0.8508], ["H", "4a", 0.4259, 0.2626, 0.5419], ["H", "4a", 0.433, 0.4194, 0.5227], ["H", "4a", 0.4344, 0.481, 0.6638], ["Fe", "4a", 0.0298, 0.2997, 0.623], ["Fe", "4a", 0.4085, 0.0424, 0.8981], ["C", "4a", 0.0573, 0.4326, 0.7918], ["C", "4a", 0.1663, 0.168, 0.7928], ["C", "4a", 0.2805, 0.29, 0.3777], ["C", "4a", 0.2857, 0.1847, 0.7395], ["C", "4a", 0.3795, 0.0825, 0.2235], ["C", "4a", 0.4376, 0.2904, 0.4731], ["O", "4a", 0.0409, 0.213, 0.7553], ["O", "4a", 0.0564, 0.387, 0.521], ["O", "4a", 0.0948, 0.484, 0.8759], ["O", "4a", 0.1485, 0.3913, 0.7567], ["O", "4a", 0.2037, 0.1089, 0.8698], ["O", "4a", 0.2481, 0.2444, 0.6624], ["O", "4a", 0.2864, 0.0392, 0.2532], ["O", "4a", 0.3337, 0.484, 0.6107], ["O", "4a", 0.3419, 0.1393, 0.1428], ["O", "4a", 0.4091, 0.1391, 0.7775], ["O", "4a", 0.4696, 0.4615, 0.8411], ["Cl", "4a", 0.3564, 0.0625, 0.508], ["Cl", "4a", 0.3771, 0.3033, 0.9956]]}}, "values": {"formation_energy_eV_per_atom": -0.957, "energy_above_hull_meV_per_atom": 101, "band_gap_eV": 2.72, "gap_is_direct": true, "least_direct_gap_eV": 2.72, "density_g_per_cm3": 1.95, "volume_Å3_per_atom": 11.14, "magnetic_order": "ferrimagnetic", "kind_of_order_is_decided_in_this_method": true, "net_moment_μB_per_formula_unit": 0.0, "covalent_groups_of_non_metals_per_formula_unit": {"C2H8N": 1, "H2O": 2, "OH": 1, "C2O4": 2}, "dimensions_of_bonding": 3, "is_polar": true, "nearest_neighbours_Å": {"H–O": 0.97, "N–H": 1.03, "H–C": 1.09, "C–O": 1.24, "Fe–O": 1.93, "Fe–Cl": 2.28}, "neighbours": {"N": "3 H (2 at 1.03 and 1 at 1.04 Å) and 1 C at 1.50 Å", "H1, H6, H7, H8 and H11": "1 C at 1.09 Å", "H2, H4 and H12": "1 N at 1.03 to 1.04 Å, facing 1 O at 1.81 to 1.93 Å (N–H···O 160 to 176°)", "H3": "1 O at 0.97 Å, facing 1 Cl at 2.39 Å (O–H···Cl 158°)", "H5 and H13": "1 O at 0.99 Å, facing 1 O at 1.70 to 1.71 Å (O–H···O 169 to 174°)", "H9": "1 O at 0.97 Å, facing 1 Cl at 2.52 Å (O–H···Cl 159°)", "H10": "1 O at 0.97 Å, facing 1 O at 2.03 Å (O–H···O 137°)", "Fe1 and Fe2": "5 O at 1.93 to 2.13 Å and 1 Cl at 2.28 to 2.29 Å [FeO₅Cl octahedron, uneven bonds, angles 79 to 103°]", "C1, C2, C4 and C5": "2 O at 1.24 to 1.26 Å (126 to 128° apart) and 1 C at 1.53 Å", "C3": "3 H at 1.09 Å and 1 C at 1.51 Å", "C6": "2 H at 1.09 Å (108° apart), 1 N at 1.50 Å and 1 C at 1.51 Å (N–C–C 110°)", "O1, O3, O4, O5, O6, O7, O9 and O10": "1 C at 1.24 to 1.26 Å and 1 Fe at 2.02 to 2.13 Å (C–O–Fe 112 to 115°)", "O2": "1 H at 0.99 Å and 2 Fe at 1.93 and 1.94 Å (Fe–O–Fe 132°)", "O8 and O11": "2 H at 0.97 to 0.99 Å (107 to 108° apart)", "Cl1 and Cl2": "1 Fe at 2.28 to 2.29 Å"}, "shortest_distances_of_other_pairs_Å": {"Fe–Fe": 3.52}, "lowest_mixture_of_other_formulas": [{"formula": "H2O", "space_group": "R-3", "share_of_atoms": 0.214, "formation_energy_eV_per_atom": -1.085, "structure_is_from": "the Materials Project"}, {"formula": "FeCO3", "space_group": "C2/c", "share_of_atoms": 0.214, "formation_energy_eV_per_atom": -1.604, "structure_is_from": "the Materials Project"}, {"formula": "FeCl2·4H2O", "space_group": "P2_1/c", "share_of_atoms": 0.214, "formation_energy_eV_per_atom": -1.133, "structure_is_from": "the Materials Project"}, {"formula": "NH4Cl", "space_group": "P-43m", "share_of_atoms": 0.171, "formation_energy_eV_per_atom": -0.687, "structure_is_from": "the Materials Project"}, {"formula": "C", "share_of_atoms": 0.1}, {"formula": "CO2", "space_group": "Pa-3", "share_of_atoms": 0.086, "formation_energy_eV_per_atom": -1.419, "structure_is_from": "the Materials Project"}], "energy_above_that_mixture_meV_per_atom": 101}, "measured": ["The calculation began from the structure of COD 4100470 (Journal of the American Chemical Society, 2005).", "Measured: volume 11.45 Å³/atom (100 K, diffraction)."], "notes_on_the_results": {"notes": ["DFT reaches this structure both by itself and after a learned potential has taken the relaxation's first steps. No distortion of lower symmetry was looked for, except any that an order of spins or orbitals brings, so the crystal may be unstable against one.", "Through its 5 O and 1 Cl, each Fe shares a corner with 1 Fe (Fe–O–Fe 132°). That count leaves out N and C.", "The formation energy is relative to N₂ molecules, H₂ molecules, Fe's fitted energy, graphite, O₂'s fitted energy and Cl₂'s fitted energy.", "The relaxed crystal is itself among the listed phases, one from the Materials Project, and the Materials Project or the COD lists a sample in its space group.", "Its opposed Fe moments are equal, as in an antiferromagnet, and it counts as ferrimagnetic only because no symmetry relates their sites.", "Occupations of the d shells' natural orbitals, out of 1 for each spin, with U = 2.5 eV on Fe: Fe1, majority 1.00 × 3, 0.99 × 2 and minority 0.27, 0.23, 0.11, 0.09, 0.08; Fe2, majority 1.00 × 3, 0.99 × 2 and minority 0.28, 0.23, 0.11, 0.10, 0.07.", "The band gap is direct, at the zone-boundary point k = (0, 1, 0). Both edges of the gap belong to the spin of the negative moments. The conduction bands are as low at Γ, to within 0.01 eV. Here k is in the reciprocal axes of the conventional cell."]}, "run_times": {"relaxation_and_ground_state": ["The learned potential PET-OMat, first guess at the structure, which DFT may not use (70 atoms): 64 s on 4 vCPUs (AMD EPYC).", "r²SCAN+U+rVV10 single point, 14 runs: from 17 s (70 atoms, 12 k-points, light settings) to 57 s (70 atoms, 12 k-points, spin-polarised) on 16 vCPUs, summing to 6.1 min.", "r²SCAN+U+rVV10 relaxation, 6 runs (70 atoms, spin-polarised): from 68 s (12 k-points, 10 steps) to 4.3 min (24 k-points, 13 steps) on 16 vCPUs (AMD EPYC), summing to 12 min.", "r²SCAN+U+rVV10 search for the lowest filling of the orbitals (70 atoms, 5 k-points, spin-polarised, light settings): 65 s on 16 vCPUs (AMD EPYC).", "r²SCAN+U+rVV10 single point with band energies, 2 runs (70 atoms, 63 k-points, spin-polarised): 2.8 min (bands at 45 k-points) and 4.1 min (bands at 64 k-points) on 16 vCPUs (AMD EPYC).", "Together these used 7.1 vCPU-hours."]}}